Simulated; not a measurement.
{"formula": "V3Ni12Al", "space_group": "P4/mmm", "property": "Bader charges", "method": {"name": "r²SCAN, with Bader's analysis of the density", "program": "our DFT code", "known_error": "In our tests on over 100 crystals, our DFT code's and VASP's mean charges of an element differed by 0.01 e in the median, and by about 0.3 e at most, in perchlorates, where our DFT code's match a calculation with all the electrons."}, "notes": ["Sites are numbered by element in the order of the structure's list, and are given only where an element's atoms differ by 0.05 e or more.", "A Bader charge is not an oxidation state: in a salt it's usually smaller, and in an alloy it also counts how the atoms share the space.", "Our own script averages the atoms' charges, and gives any maximum of the density on a bond between two like atoms of a non-metal or metalloid to those atoms.", "Electrons between the atoms, as in an electride, count as an atom's unless the density has a maximum there.", "The remaining notes are on the crystal's structure and ground state.", "r²SCAN can give a metal moments that are too large, or that the real one lacks, and can choose the wrong order."], "structure": {"cell": {"a": 3.522, "c": 14.097}, "sites": [["V", "1a", 0, 0, 0], ["V", "2g", 0, 0, 0.2526], ["Ni", "1c", 0.5, 0.5, 0], ["Ni", "1d", 0.5, 0.5, 0.5], ["Ni", "2h", 0.5, 0.5, 0.2495], ["Ni", "4i", 0, 0.5, 0.1259], ["Ni", "4i", 0, 0.5, 0.3728], ["Al", "1b", 0, 0, 0.5]], "relaxed_in": "r²SCAN", "starting_structure": "a calculated one from the Alexandria database"}, "values": {"mean_charges_e": {"V": 1.15, "Ni": -0.45, "Al": 2.01}, "charges_of_unlike_sites_e": {"Ni1": -0.38, "Ni2": -0.75, "Ni3": -0.37, "Ni4": -0.37, "Ni5": -0.52}, "mean_basin_volumes_Å3": {"V": 9.1, "Ni": 11.9, "Al": 5.2}}, "ground_state": {"method": "r²SCAN", "program": "our DFT code", "energy_above_hull_meV_per_atom": 35, "magnetic_order": "antiferromagnetic"}, "run_times": {"this_property": ["Our DFT code, r²SCAN single point with Bader charges (32 atoms, 675 k-points, spin-polarised): 3.8 min on 16 vCPUs (Intel Xeon)."]}}